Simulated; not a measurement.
{"material": "amorphous Si₉₀O₁₀ at 2.385 g/cm³", "nominal_atomic_percent": {"O": 10.0, "Si": 90.0}, "how_its_cells_were_made": "Learned potentials (NEPs) cooled 6 melts of about 100 atoms (starting temperature 2200 to 2700 K) at 4.4 to 240 K/ps, at the stated density. Of several coolings of each, the amorphous one of lowest energy was annealed by the learned potential PET-MAD. The amorphous ones were 4 from NEP89 and 2 from the NEP fitted to PBEsol. VASP, in r²SCAN+rVV10 without spin, then relaxed each glass's atoms at 0 K. Springs hindered gas molecules from forming while it was hot. The density is an input. So fast a quench leaves far more dangling bonds than a real film has, and the composition may really crystallise or unmix.", "cell": "Number 2 of 6. One cell's values scatter about the glass's.", "atoms_in_the_cell": {"O": 10, "Si": 90}, "structure": {"method": "A learned potential's quench, last relaxed in r²SCAN+rVV10 by our DFT code.", "cubic_cell_side_angstrom": 12.323, "positions_angstrom": {"O": [[5.78, 9.17, 10.97], [4.62, 7.87, 1.27], [11.49, 3.66, 7.99], [10.99, 2.41, 5.71], [9.57, 11.12, 12.05], [7.98, 6.32, 1.51], [2.32, 1.53, 6.03], [10.77, 5.06, 5.87], [9.09, 3.64, 7.23], [1.42, 7.3, 8.01]], "Si": [[9.54, 1.84, 1.08], [6.24, 2.38, 10.63], [8.21, 7.78, 0.73], [10.48, 9.44, 8.42], [8.59, 0.46, 7.85], [4.15, 4.32, 8.24], [2.07, 7.08, 9.52], [7.2, 2.45, 4.84], [4.55, 5.48, 3.05], [5.43, 7.71, 8.17], [11.92, 11.12, 3.23], [8.69, 8.53, 4.09], [4.96, 3.68, 4.47], [0.28, 10.92, 1.02], [8.64, 0.64, 4.02], [8.13, 9.76, 8.25], [7.84, 2.59, 7.05], [5.23, 9.7, 9.49], [2.81, 1.16, 7.58], [9.91, 6.45, 6.19], [9.65, 4.41, 10.94], [12.29, 12.14, 9.72], [10.84, 3.66, 0.49], [4.28, 6.2, 9.54], [0.78, 3.47, 10.36], [0.71, 5.74, 10.78], [2.9, 12.15, 3.26], [9.17, 0.33, 11.58], [4.47, 1.5, 3.8], [11.24, 10.36, 6.43], [7.66, 3.23, 1.58], [10.23, 0.88, 9.5], [11.94, 1.98, 4.39], [5.71, 5.84, 11.4], [8.55, 5.22, 2.64], [3.17, 10.79, 9.85], [7.36, 4.12, 11.69], [0.56, 2.61, 0.14], [5.63, 2.02, 1.84], [0.43, 4.02, 3.62], [0.75, 0.38, 11.88], [3.92, 3.31, 0.91], [5.28, 8.64, 2.59], [9.83, 7.14, 8.47], [1.72, 11.62, 8.25], [4.34, 6.24, 0.86], [7.5, 9.33, 2.29], [5.79, 0.71, 5.52], [4.48, 7.28, 6.09], [1.8, 9.1, 10.7], [9.3, 11.67, 5.9], [7.85, 9.84, 5.88], [11.0, 3.1, 9.49], [3.93, 2.3, 11.1], [1.61, 5.34, 5.2], [8.07, 6.34, 4.66], [3.58, 11.36, 1.12], [1.12, 7.3, 6.39], [10.92, 8.95, 3.48], [6.83, 7.86, 11.17], [7.23, 11.55, 2.76], [10.85, 10.08, 12.1], [2.01, 5.8, 0.48], [2.66, 2.85, 9.19], [10.74, 6.43, 10.57], [11.52, 7.29, 1.95], [10.62, 0.77, 2.87], [10.95, 5.05, 2.4], [2.72, 8.72, 5.33], [6.61, 11.68, 8.93], [7.6, 7.63, 9.0], [1.39, 0.5, 5.02], [1.8, 3.77, 1.72], [5.85, 7.03, 4.25], [3.76, 4.97, 6.08], [1.48, 7.55, 1.86], [6.89, 0.21, 11.15], [11.39, 8.17, 5.59], [10.37, 7.87, 0.04], [6.01, 2.9, 8.39], [2.64, 6.86, 3.76], [6.09, 10.92, 4.76], [4.04, 10.14, 3.97], [3.05, 0.16, 11.51], [11.96, 9.91, 10.13], [5.84, 12.17, 0.97], [2.1, 9.49, 0.69], [1.18, 10.78, 6.14], [5.14, 0.84, 7.72], [10.6, 3.66, 6.65]]}}, "density": {"method": "It's an input.", "g_per_cm3": 2.39}, "pressure": {"method": "The static pressure at that density, in r²SCAN+rVV10 by our DFT code.", "known_error": "It was within 1.5 GPa of VASP's in 19 films. It depends on the quench, and isn't a prediction of a deposited film's stress.", "gpa": 1.6}, "thermal_conductivity": {"method": "Calculated by the harmonic theory of Allen and Feldman, in r²SCAN+rVV10 without spin, by our plane-wave PAW DFT code. That relaxed the cell's atoms again at its volume, to 0.003 eV/Å, and found its force constants by perturbation theory, at 500 eV and the k-point (¼, ¼, ¼). They were interpolated to 4×4×4 wavevectors. The long-ranged forces of the Born charges are left out in this cell, where the filled and empty levels at that k-point, which may be a defect's, lie within 0.5 eV, and the levels there are smeared by 0.05 eV. A mode's diffusivity sums its couplings to the others by the heat flux, and we gave that sum's delta function a Gaussian's standard deviation of 1.1 meV, which is four spacings of the lower half of the modes. The modes have Bose–Einstein statistics, and the structure is frozen at every temperature. Anharmonicity, the long free paths of sound waves, any electrons' heat and a film's interfaces are left out.", "known_error": "It failed its check, and can read far too low. For 17 films of silicon nitride, silicon and carbon at room temperature, it gave a median 0.7 of the measured value, and 0.4 to 1.0 for eight in ten. It told them apart no better than one constant does. Hydrogenated silicon came out at a third of the measured value, and a bulk diamond-like carbon at under a tenth. Three carbon films read 0.8 to 1.5 at room temperature, and 0.4 to 0.9 at 100 K.", "cautions": ["Some of these results are doubtful; see the notes after them."], "at_300_k_w_per_m_k": 0.713, "along_x_y_and_z_at_300_k_w_per_m_k": [0.737, 0.651, 0.752], "by_temperature_w_per_m_k": {"100 K": 0.429, "150 K": 0.562, "200 K": 0.639, "250 K": 0.685, "300 K": 0.713, "400 K": 0.745, "500 K": 0.761, "600 K": 0.77}, "notes_on_the_results": {"cautions": ["In this cell, halving or doubling the Gaussian changes the value at 100 K by 15%."]}}, "run_times": ["r²SCAN+rVV10 relaxation, perturbation theory and Allen–Feldman sums in our DFT code (100 atoms): 1,602 s on 16 vCPUs (AMD EPYC)."]}